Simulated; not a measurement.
{"formula": "MgSeO4", "space_group": "I-4", "property": "spin–orbit splittings at the band edges", "method": {"name": "r²SCAN with spin–orbit coupling", "program": "dft", "known_error": "In our tests on 11 semiconductors with no atom heavier than tellurium, r²SCAN's split-off energies were typically 5% under the measured ones (in Carrier and Wei, arXiv:cond-mat/0403409), while its gaps are usually too narrow, and its spin splittings have had only one test against measurement (Sakano et al., arXiv:1205.3005)."}, "notes": ["The bands, and so the gap, were made self-consistent with spin–orbit coupling, with no atom moved.", "Coordinates of k are in the reciprocal axes of the conventional cell.", "The remaining notes are on the crystal's structure and ground state.", "The gap in r²SCAN is typically 20 to 30% too narrow, by our tests."], "values": {"r²SCAN_gap_without_the_coupling_eV": 5.02, "r²SCAN_gap_with_the_coupling_eV": 5.01, "valence_top_at": "zone-boundary point k = (0, 0, 1)", "conduction_bottom_at": "Γ", "valence_spin_splitting_meV": 0, "valence_spin_splitting_coefficient_α_eV_Å": "under 0.05", "conduction_spin_splitting_meV": 0, "conduction_spin_splitting_coefficient_α_eV_Å": "under 0.05"}, "structure": {"cell": {"a": 5.366, "c": 7.703}, "sites": [["Mg", "2a", 0, 0, 0], ["Se", "2c", 0, 0.5, 0.25], ["O", "8g", 0.1275, 0.2827, 0.1302]], "relaxed_in": "r²SCAN", "starting_structure": "a calculated one from the Alexandria database"}, "ground_state": {"method": "r²SCAN", "program": "dft", "energy_above_hull_meV_per_atom": 74, "magnetic_order": "none"}, "notes_on_the_results": {"notes": ["Without the coupling, the valence edge at the zone-boundary point k = (0, 0, 1) has three levels within 285 meV. With it, the second pair of levels there lies 9.9 meV lower than the first, and the third 290 meV lower. The closest fit to one threefold level has a split-off energy of 15 meV. That doesn't count as a value, since unrelated levels can fit so small an energy by chance.", "Without the coupling, the conduction edge isn't a threefold level that lies clear of the other bands, so it gets no split-off energy.", "Spins at the valence edge: the band's two branches lie within 1 meV of each other. Near the zone-boundary point k = (0, 0, 1) they have no splitting that is linear in k, or one with a coefficient under 0.05 eV Å.", "Spins at the conduction edge: the band's two branches lie within 1 meV of each other. Near Γ they have no splitting that is linear in k, or one with a coefficient under 0.05 eV Å.", "The remaining notes are on the crystal's structure and ground state.", "The crystal lies 74 meV per atom above another structure of this formula, one from the Materials Project in space group Cmcm."]}, "run_times": {"this_property": ["r²SCAN+SOC single point with band energies (6 atoms, 75 k-points, with a search for the band edges over many further k-points): 6 s on 16 vCPUs (AMD EPYC)."]}}